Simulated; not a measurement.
{"series": "OH replaced by X (2.3 per nm², or 3/8 for each (1×1) cell of the unreconstructed face), on Ge(100)-(2×1), with one OH and one H on each dimer, and every OH on the same side of the row", "what_changes": "the halogen X", "about": "These values are gathered from the members' own records, and the series may have further members that aren't given here. A pair of members is compared in the methods that have both. The methods disagree on it if two put it in opposite orders, each by more than any stated margin, and it's otherwise too close to tell if one is within that margin. Signs are counted likewise. A percentage is null where the mean size is within the margin. Agreement between methods doesn't show that they're right.", "quantities": [{"quantity": "the mean energy of OH(surface) + HX(g) → X(surface) + H₂O(g), in eV", "methods_and_checks": ["r²SCAN+rVV10, on the lowest structures that a search on learned potentials and DFT's relaxations found. A mean or a change counts from the starting surface. RPBE, rev-vdW-DF2 and HSE06 are single points on the r²SCAN+rVV10 structures and lattice, and of those only rev-vdW-DF2 has dispersion. The cell keeps the untreated lattice, so a modified layer can be strained. Energies have no zero-point, thermal or spin–orbit terms, and none is a barrier. Against measurements, r²SCAN+rVV10 overbound atoms on metals by a mean 12% of their bonds (28% for halogens), where RPBE erred by 5%, and its shifts of levels were off by 38%. Both missed our marks. No binding energy was checked on a semiconductor."], "members": [{"member": "F", "note": "The added atoms lie on the surface, and break none of its back bonds.", "r²SCAN+rVV10": -0.28, "RPBE": -0.31, "rev-vdW-DF2": -0.26, "HSE06": -0.29}, {"member": "Cl", "note": "The added atoms lie on the surface, and break none of its back bonds.", "r²SCAN+rVV10": -0.61, "RPBE": -0.55, "rev-vdW-DF2": -0.6, "HSE06": -0.61}], "agreement": {"margin": 0.03, "all methods": {"on_each_member's_sign": {"agree": 2, "disagree": 0}, "on_each_pair's_order": {"agree": 1, "disagree": 0}}, "RPBE against r²SCAN+rVV10": {"on_each_member's_sign": {"agree": 2, "disagree": 0}, "on_each_pair's_order": {"agree": 1, "disagree": 0}, "mean_difference": 0.015, "mean_absolute_difference_as_percent_of_the_mean_size": 10.1, "mean_absolute_difference_in_changes_between_members_as_percent_of_their_mean_size": 27.3}, "rev-vdW-DF2 against r²SCAN+rVV10": {"on_each_member's_sign": {"agree": 2, "disagree": 0}, "on_each_pair's_order": {"agree": 1, "disagree": 0}, "mean_difference": 0.015, "mean_absolute_difference_as_percent_of_the_mean_size": 3.4, "mean_absolute_difference_in_changes_between_members_as_percent_of_their_mean_size": 3.0}, "HSE06 against r²SCAN+rVV10": {"on_each_member's_sign": {"agree": 2, "disagree": 0}, "on_each_pair's_order": {"agree": 1, "disagree": 0}, "mean_difference": -0.005, "mean_absolute_difference_as_percent_of_the_mean_size": 1.1, "mean_absolute_difference_in_changes_between_members_as_percent_of_their_mean_size": 3.0}}}, {"quantity": "the rise of the vacuum level over the slab's inside, in eV", "methods_and_checks": ["r²SCAN+rVV10, on the lowest structures that a search on learned potentials and DFT's relaxations found. A mean or a change counts from the starting surface. RPBE, rev-vdW-DF2 and HSE06 are single points on the r²SCAN+rVV10 structures and lattice, and of those only rev-vdW-DF2 has dispersion. The cell keeps the untreated lattice, so a modified layer can be strained. Energies have no zero-point, thermal or spin–orbit terms, and none is a barrier. Against measurements, r²SCAN+rVV10 overbound atoms on metals by a mean 12% of their bonds (28% for halogens), where RPBE erred by 5%, and its shifts of levels were off by 38%. Both missed our marks. No binding energy was checked on a semiconductor."], "members": [{"member": "F", "r²SCAN+rVV10": 0.78, "RPBE": 0.74, "rev-vdW-DF2": 0.75, "HSE06": 0.78}, {"member": "Cl", "r²SCAN+rVV10": 0.69, "RPBE": 0.68, "rev-vdW-DF2": 0.66, "HSE06": 0.68}], "agreement": {"margin": 0.03, "all methods": {"on_each_member's_sign": {"agree": 2, "disagree": 0}, "on_each_pair's_order": {"agree": 1, "disagree": 0}}, "RPBE against r²SCAN+rVV10": {"on_each_member's_sign": {"agree": 2, "disagree": 0}, "on_each_pair's_order": {"agree": 1, "disagree": 0}, "mean_difference": -0.025, "mean_absolute_difference_as_percent_of_the_mean_size": 3.4, "mean_absolute_difference_in_changes_between_members_as_percent_of_their_mean_size": 33.3}, "rev-vdW-DF2 against r²SCAN+rVV10": {"on_each_member's_sign": {"agree": 2, "disagree": 0}, "on_each_pair's_order": {"agree": 1, "disagree": 0}, "mean_difference": -0.03, "mean_absolute_difference_as_percent_of_the_mean_size": 4.1, "mean_absolute_difference_in_changes_between_members_as_percent_of_their_mean_size": 0.0}, "HSE06 against r²SCAN+rVV10": {"on_each_member's_sign": {"agree": 2, "disagree": 0}, "on_each_pair's_order": {"agree": 1, "disagree": 0}, "mean_difference": -0.005, "mean_absolute_difference_as_percent_of_the_mean_size": 0.7, "mean_absolute_difference_in_changes_between_members_as_percent_of_their_mean_size": 11.1}}}, {"quantity": "the energy to take off GeX(g), in eV", "methods_and_checks": ["r²SCAN+rVV10. Each value is one local removal from the lowest structure that a search found, with ligands from within 5 Å. What stays behind was only relaxed, so a value is an upper bound, and can jump by several eV between members with the atom that was within reach and how well its hole heals. All the methods share those structures, so their agreement doesn't make such a jump a trend in etching. None has been checked against a measurement. RPBE, rev-vdW-DF2 and HSE06 are single points on the r²SCAN+rVV10 structures and lattice, and of those only rev-vdW-DF2 has dispersion. The cell keeps the untreated lattice, so a modified layer can be strained. Energies have no zero-point, thermal or spin–orbit terms, and none is a barrier."], "members": [{"member": "F", "note": "Bonds cut: 3 Ge–Ge. It had 1 of its 1 ligand already. For this product no atom was tried with its neighbours' ligands, which could cost less.", "r²SCAN+rVV10": 4.88, "RPBE": 3.52, "rev-vdW-DF2": 4.08, "HSE06": 4.68}, {"member": "Cl", "note": "Bonds cut: 3 Ge–Ge. It had 1 of its 1 ligand already. For this product no atom was tried with its neighbours' ligands, which could cost less.", "r²SCAN+rVV10": 4.87, "RPBE": 3.49, "rev-vdW-DF2": 4.09, "HSE06": 4.65}], "agreement": {"margin": 0.03, "all methods": {"on_each_member's_sign": {"agree": 2, "disagree": 0}, "on_each_pair's_order": {"agree": 0, "disagree": 0, "too_close_to_tell": 1}}, "RPBE against r²SCAN+rVV10": {"on_each_member's_sign": {"agree": 2, "disagree": 0}, "on_each_pair's_order": {"agree": 0, "disagree": 0, "too_close_to_tell": 1}, "mean_difference": -1.37, "mean_absolute_difference_as_percent_of_the_mean_size": 28.1, "mean_absolute_difference_in_changes_between_members_as_percent_of_their_mean_size": null}, "rev-vdW-DF2 against r²SCAN+rVV10": {"on_each_member's_sign": {"agree": 2, "disagree": 0}, "on_each_pair's_order": {"agree": 0, "disagree": 0, "too_close_to_tell": 1}, "mean_difference": -0.79, "mean_absolute_difference_as_percent_of_the_mean_size": 16.2, "mean_absolute_difference_in_changes_between_members_as_percent_of_their_mean_size": null}, "HSE06 against r²SCAN+rVV10": {"on_each_member's_sign": {"agree": 2, "disagree": 0}, "on_each_pair's_order": {"agree": 0, "disagree": 0, "too_close_to_tell": 1}, "mean_difference": -0.21, "mean_absolute_difference_as_percent_of_the_mean_size": 4.3, "mean_absolute_difference_in_changes_between_members_as_percent_of_their_mean_size": null}}}, {"quantity": "the energy to take off GeX₂(g), in eV", "methods_and_checks": ["r²SCAN+rVV10. Each value is one local removal from the lowest structure that a search found, with ligands from within 5 Å. What stays behind was only relaxed, so a value is an upper bound, and can jump by several eV between members with the atom that was within reach and how well its hole heals. All the methods share those structures, so their agreement doesn't make such a jump a trend in etching. None has been checked against a measurement. RPBE, rev-vdW-DF2 and HSE06 are single points on the r²SCAN+rVV10 structures and lattice, and of those only rev-vdW-DF2 has dispersion. The cell keeps the untreated lattice, so a modified layer can be strained. Energies have no zero-point, thermal or spin–orbit terms, and none is a barrier."], "members": [{"member": "F", "note": "Bonds cut: 3 Ge–Ge and 1 Ge–F. It had 1 of its 2 ligands, and took 1 from other atoms.", "r²SCAN+rVV10": 3.83, "RPBE": 2.28, "rev-vdW-DF2": 2.72, "HSE06": 3.61}, {"member": "Cl", "note": "Bonds cut: 3 Ge–Ge, 1 Ge–H and 2 Ge–Cl. It had none of its 2 ligands, and took 2 from other atoms.", "r²SCAN+rVV10": 3.84, "RPBE": 2.25, "rev-vdW-DF2": 2.89, "HSE06": 3.46}], "agreement": {"margin": 0.03, "all methods": {"on_each_member's_sign": {"agree": 2, "disagree": 0}, "on_each_pair's_order": {"agree": 0, "disagree": 1}}, "RPBE against r²SCAN+rVV10": {"on_each_member's_sign": {"agree": 2, "disagree": 0}, "on_each_pair's_order": {"agree": 0, "disagree": 0, "too_close_to_tell": 1}, "mean_difference": -1.57, "mean_absolute_difference_as_percent_of_the_mean_size": 40.9, "mean_absolute_difference_in_changes_between_members_as_percent_of_their_mean_size": null}, "rev-vdW-DF2 against r²SCAN+rVV10": {"on_each_member's_sign": {"agree": 2, "disagree": 0}, "on_each_pair's_order": {"agree": 0, "disagree": 0, "too_close_to_tell": 1}, "mean_difference": -1.03, "mean_absolute_difference_as_percent_of_the_mean_size": 26.9, "mean_absolute_difference_in_changes_between_members_as_percent_of_their_mean_size": null}, "HSE06 against r²SCAN+rVV10": {"on_each_member's_sign": {"agree": 2, "disagree": 0}, "on_each_pair's_order": {"agree": 0, "disagree": 0, "too_close_to_tell": 1}, "mean_difference": -0.3, "mean_absolute_difference_as_percent_of_the_mean_size": 7.8, "mean_absolute_difference_in_changes_between_members_as_percent_of_their_mean_size": null}}}]}